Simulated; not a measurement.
{"formula": "FeNi3", "space_group": "P4/mmm", "property": "Bader charges", "method": {"name": "r²SCAN, with Bader's analysis of the density", "program": "our DFT code", "known_error": "In our tests on over 100 crystals, our DFT code's and VASP's mean charges of an element differed by 0.01 e in the median, and by about 0.3 e at most, in perchlorates, where our DFT code's match a calculation with all the electrons."}, "notes": ["Sites are numbered by element in the order of the structure's list, and are given only where an element's atoms differ by 0.05 e or more.", "A Bader charge is not an oxidation state: in a salt it's usually smaller, and in an alloy it also counts how the atoms share the space.", "Our own script averages the atoms' charges, and gives any maximum of the density on a bond between two like atoms of a non-metal or metalloid to those atoms.", "Electrons between the atoms, as in an electride, count as an atom's unless the density has a maximum there.", "The remaining notes are on the crystal's structure and ground state.", "r²SCAN puts the magnetic metals Cr, Fe and Co too low in energy beside many of their compounds, so one that has been made can seem unstable, most of all where that element is among its competing phases.", "r²SCAN can give a metal moments that are too large, or that the real one lacks, and can choose the wrong order."], "values": {"mean_charges_e": {"Fe": 0.34, "Ni": -0.11}, "charges_of_unlike_sites_e": {"Ni1": -0.02, "Ni2": -0.16}, "mean_basin_volumes_Å3": {"Fe": 10.5, "Ni": 11.0}}, "structure": {"cell": {"a": 2.48, "c": 7.052}, "sites": [["Fe", "1a", 0, 0, 0], ["Ni", "1b", 0, 0, 0.5], ["Ni", "2h", 0.5, 0.5, 0.2544]], "relaxed_in": "r²SCAN", "starting_structure": "a calculated one from the Alexandria database"}, "ground_state": {"method": "r²SCAN", "program": "our DFT code", "energy_above_hull_meV_per_atom": 86, "magnetic_order": "ferromagnetic"}, "notes_on_the_results": {"notes": ["The remaining notes are on the crystal's structure and ground state.", "The crystal lies 86 meV per atom above another structure of this formula, a measured one (COD 9013941) in space group Pm-3m."]}, "run_times": {"this_property": ["Our DFT code, r²SCAN single point with Bader charges (4 atoms, 4,800 k-points, spin-polarised): 93 s on 4 vCPUs (AMD EPYC)."]}}